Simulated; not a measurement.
{"material": "amorphous Zr₅₇Si₂₆Hf₁₇ oxide", "nominal_atomic_percent": {"Hf": 5.67, "O": 66.67, "Si": 8.67, "Zr": 19.0}, "how_its_cells_were_made": "The learned potential PET-MAD-S 1.6 cooled 6 melts of about 100 atoms (starting temperature 3900 to 4500 K) at 87 to 98 K/ps, with its pressure corrected to DFT's, to 45% of their starting temperature, and then to 300 K in a few ps. VASP, in r²SCAN+rVV10 without spin, then relaxed each glass's atoms and volume at 0 K. Springs kept the hot anions from pairing. So fast a quench leaves more disorder than a real glass has, and the composition may really crystallise or unmix.", "cell": "Number 4 of 6. One cell's values scatter about the glass's.", "atoms_in_the_cell": {"Hf": 6, "O": 68, "Si": 9, "Zr": 19}, "structure": {"method": "A learned potential's quench, last relaxed in r²SCAN+rVV10 by our DFT code.", "cubic_cell_side_angstrom": 10.733, "positions_angstrom": {"Hf": [[1.07, 0.88, 7.05], [9.07, 2.68, 5.11], [1.13, 0.48, 3.69], [1.17, 4.03, 4.83], [9.27, 8.54, 3.13], [2.24, 3.51, 1.61]], "O": [[10.5, 8.65, 1.25], [1.19, 10.17, 10.25], [0.77, 6.65, 8.82], [7.88, 7.39, 4.26], [3.67, 7.19, 5.29], [1.79, 5.03, 3.0], [9.72, 0.35, 0.03], [1.94, 7.63, 10.71], [5.48, 8.36, 3.03], [8.83, 6.0, 8.88], [2.84, 10.69, 7.03], [5.32, 1.11, 3.03], [0.44, 2.95, 0.92], [5.97, 2.6, 0.21], [8.01, 7.74, 1.63], [7.91, 9.49, 7.26], [10.08, 5.89, 0.95], [3.4, 9.48, 9.41], [2.88, 7.28, 2.82], [4.77, 9.67, 5.45], [4.53, 2.57, 8.66], [7.75, 4.96, 2.23], [7.48, 0.7, 1.23], [5.43, 10.72, 7.83], [5.25, 10.4, 0.1], [2.77, 7.59, 7.74], [10.71, 1.18, 5.17], [0.01, 7.23, 3.48], [1.57, 1.78, 8.77], [7.9, 4.28, 5.15], [3.37, 2.15, 0.32], [3.05, 0.4, 4.21], [9.95, 8.65, 9.39], [0.66, 9.36, 7.07], [4.53, 7.08, 10.0], [5.19, 5.98, 1.61], [7.8, 1.65, 6.23], [1.5, 9.27, 4.29], [7.42, 1.1, 9.33], [10.26, 3.83, 3.63], [2.04, 2.54, 6.15], [4.38, 4.54, 10.28], [8.61, 2.86, 0.3], [6.74, 5.76, 10.03], [4.18, 5.58, 7.5], [1.99, 4.48, 8.21], [10.14, 3.78, 8.92], [7.04, 5.88, 7.03], [9.73, 6.89, 6.63], [1.14, 5.82, 5.79], [3.69, 9.87, 2.03], [5.63, 3.71, 6.38], [1.93, 2.43, 3.38], [2.09, 5.19, 0.5], [7.62, 10.1, 3.27], [10.01, 0.87, 8.12], [9.91, 10.63, 2.57], [9.57, 8.95, 5.1], [7.24, 3.67, 8.46], [5.76, 5.64, 4.53], [7.36, 8.69, 9.86], [10.4, 3.69, 6.23], [3.35, 4.24, 5.06], [5.36, 7.94, 7.4], [8.52, 2.07, 3.19], [4.7, 1.57, 6.06], [1.36, 0.27, 1.65], [4.07, 3.74, 2.63]], "Si": [[6.55, 4.86, 5.75], [4.58, 2.91, 10.23], [4.37, 0.02, 6.56], [0.12, 10.24, 0.83], [4.06, 7.1, 6.89], [8.4, 0.61, 2.61], [5.27, 5.86, 0.01], [7.4, 1.86, 0.04], [7.42, 5.24, 8.59]], "Zr": [[5.79, 10.16, 2.07], [1.22, 6.8, 1.66], [0.55, 7.84, 5.51], [8.76, 10.21, 8.86], [8.96, 7.34, 10.51], [4.03, 2.15, 4.07], [10.68, 5.22, 7.67], [3.61, 8.98, 3.95], [3.5, 3.62, 7.11], [10.64, 2.16, 9.76], [6.42, 2.0, 7.5], [2.65, 6.01, 9.41], [6.8, 6.58, 2.8], [3.12, 10.65, 0.28], [5.4, 9.04, 9.15], [9.43, 4.08, 1.79], [1.39, 8.68, 8.85], [8.11, 7.89, 6.2], [3.79, 5.61, 3.58]]}}, "density": {"method": "The volume that VASP's r²SCAN+rVV10 gave after the learned potential's quench.", "known_error": "It was 4% from the measured density (root mean square) in 45 oxide glasses and dense films.", "g_per_cm3": 5.57}, "thermal_conductivity": {"method": "Calculated by the harmonic theory of Allen and Feldman, in r²SCAN+rVV10 without spin, by our plane-wave PAW DFT code. That relaxed the cell's atoms again at its volume, to 0.003 eV/Å, and found its force constants by perturbation theory, at 500 eV and Γ. They were interpolated to 4×4×4 wavevectors, with the long-ranged forces of the Born charges. A mode's diffusivity sums its couplings to the others by the heat flux, and we gave that sum's delta function a Gaussian's standard deviation of 1.2 meV, which is four spacings of the lower half of the modes. The modes have Bose–Einstein statistics, and the structure is frozen at every temperature. Anharmonicity, the long free paths of sound waves, any electrons' heat and a film's interfaces are left out.", "known_error": "It usually reads low, and it failed its check on films. For about 55 bulk oxide glasses at room temperature, it gave a median 0.8 of the measured value, and 0.65 to 1.1 for eight in ten. About a quarter of those were measured as diffusivities, which we multiplied by our own heat capacities. For 19 oxide and nitride films the median was 0.8 too, but that range was 0.5 to 1.6, and it predicted the changes between one laboratory's films no better than assuming none. In–Zn and In–Ga–Zn oxides read 0.45 to 0.75, and no oxide of Hf or Zr could be checked. Other temperatures are nearly unchecked, and the cold values can be much lower still, as Si₃N₄'s was at 100 K.", "at_300_k_w_per_m_k": 0.935, "along_x_y_and_z_at_300_k_w_per_m_k": [0.932, 0.927, 0.946], "by_temperature_w_per_m_k": {"100 K": 0.438, "150 K": 0.628, "200 K": 0.766, "250 K": 0.864, "300 K": 0.935, "400 K": 1.02, "500 K": 1.07, "600 K": 1.11}}, "dielectric_response": {"method": "Perturbation theory in r²SCAN+rVV10 by our DFT code, on a shifted 2×2×2 mesh, with the ions' part from the harmonic modes at Γ. One soft mode can dominate that part in a cell.", "known_error": "These weren't themselves checked against measurements. In 356 oxide cells both constants were a median 2% above those of a method in VASP, whose static constant erred by about 25% against measured oxides. That one was 1.6 to 1.8 times too high for five of nine films with much La or Zr, and only 0.4 to 0.6 of the four highest measured constants, those of Nb₂O₅, SrTa₂O₆, LaLuO₃ and a bismuth borate.", "electronic_dielectric_constant": 4.11, "static_dielectric_constant": 17.2, "mean_born_charges_e": {"Hf": 4.87, "O": -2.34, "Si": 3.63, "Zr": 5.12}}, "run_times": ["r²SCAN+rVV10 relaxation, perturbation theory with a field and Allen–Feldman sums in our DFT code (102 atoms): 378 s on 16 vCPUs (AMD EPYC)."]}